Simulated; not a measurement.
{"formula": "Ni9IrZn2", "space_group": "P4/mmm", "property": "Bader charges", "method": {"name": "r²SCAN, with Bader's analysis of the density", "program": "our DFT code", "known_error": "In our tests on over 100 crystals, our DFT code's and VASP's mean charges of an element differed by 0.01 e in the median, and by about 0.3 e at most, in perchlorates, where our DFT code's match a calculation with all the electrons."}, "notes": ["Sites are numbered by element in the order of the structure's list, and are given only where an element's atoms differ by 0.05 e or more.", "A Bader charge is not an oxidation state: in a salt it's usually smaller, and in an alloy it also counts how the atoms share the space.", "Our own script averages the atoms' charges, and gives any maximum of the density on a bond between two like atoms of a non-metal or metalloid to those atoms.", "Electrons between the atoms, as in an electride, count as an atom's unless the density has a maximum there.", "The values leave out spin–orbit coupling.", "The remaining notes are on the crystal's structure and ground state.", "The magnetic orders were compared without spin–orbit coupling, which is strong on Ir, and can change which is lowest.", "r²SCAN can give a metal moments that are too large, or that the real one lacks, and can choose the wrong order."], "caution": "The crystal's structure or ground state is in some doubt; see the notes after the results.", "values": {"mean_charges_e": {"Ni": -0.01, "Ir": -0.5, "Zn": 0.31}, "charges_of_unlike_sites_e": {"Ni1": 0.16, "Ni2": -0.11, "Ni3": -0.09, "Ni4": 0.03}, "mean_basin_volumes_Å3": {"Ni": 10.8, "Ir": 15.8, "Zn": 10.5}}, "structure": {"cell": {"a": 3.567, "c": 10.571}, "sites": [["Ni", "1a", 0, 0, 0], ["Ni", "2e", 0, 0.5, 0.5], ["Ni", "2g", 0, 0, 0.3347], ["Ni", "4i", 0, 0.5, 0.1691], ["Ir", "1c", 0.5, 0.5, 0], ["Zn", "2h", 0.5, 0.5, 0.3371]], "relaxed_in": "r²SCAN", "starting_structure": "a calculated one from the Alexandria database"}, "ground_state": {"method": "r²SCAN", "program": "our DFT code", "energy_above_hull_meV_per_atom": 12, "magnetic_order": "ferromagnetic", "kind_of_order_is_decided_in_this_method": false}, "notes_on_the_results": {"notes": ["The remaining notes are on the crystal's structure and ground state.", "The magnetic order is undecided, since the lowest states are too close to rank with confidence."]}, "run_times": {"this_property": ["Our DFT code, r²SCAN single point with Bader charges (12 atoms, 784 k-points, spin-polarised): 60 s on 16 vCPUs (AMD EPYC)."]}}